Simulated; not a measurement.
{"formula": "BaSrMgRh", "space_group": "R3m", "property": "one free layer's structure and bands, and the energy to peel it off the crystal", "method": {"name": "r²SCAN+rVV10", "program": "dft", "known_error": "Layers with moments or a Hubbard U are all but untested against measurement, and in our tests of r²SCAN+rVV10 on others its exfoliation energies lay within the wide scatter of measurements for three crystals and 35% under the one measurement for a fourth, and of gapless layers only graphene has been compared, whose work function it put 0.3 eV too low."}, "notes": ["The layer is polar, so its work functions are for its lower face and then its upper one, by the heights in its structure.", "The layer's values leave out spin–orbit coupling.", "The free layer keeps the order of spins that it has within the crystal, and no other was tried.", "r²SCAN can give a metal moments that the real one lacks, so the layer's may be false, and so may the bands that it has with them.", "The layer was relaxed with about 14 Å of vacuum between its images, keeping its symmetry, and wasn't tested for distortions or unstable vibrations. Its cell is converged to about 0.3% by its stress, with any steps made between relaxations in fixed cells.", "The space group and the ground state are the bulk crystal's, as are the sizes of the errors in the later notes, though their warnings about the method hold for the layer too."], "caution": "Some of these results are doubtful; see the notes after them.", "structure": {"free_layer": {"layer_group_in_its_standard_setting": "p3m1", "cell": {"a": 4.55, "b": 4.55, "gamma": 120.0}, "columns": ["element", "x", "y", "height_Å"], "atoms": [["Ba", 0.0, 0.0, -2.069], ["Sr", 0.0, 0.0, 2.069], ["Mg", 0.6667, 0.3333, 0.1], ["Rh", 0.3333, 0.6667, 0.053]], "relaxed_in": "r²SCAN+rVV10"}, "bulk_crystal": {"cell": {"a": 4.525, "c": 24.581}, "sites": [["Ba", "3a", 0, 0, 0], ["Sr", "3a", 0, 0, 0.1726], ["Mg", "3a", 0, 0, 0.7571], ["Rh", "3a", 0, 0, 0.4209]], "relaxed_in": "r²SCAN+rVV10", "starting_structure": "a calculated one from the Alexandria database"}}, "values": {"exfoliation_energy_meV_per_Å2": 31.3, "exfoliation_energy_meV_per_atom": 139, "layer_band_gap_eV": 0.0, "layer_states_at_fermi_level_per_eV_per_atom": 0.52, "layer_work_function_eV": [2.61, 2.63], "layer_step_in_vacuum_level_eV": 0.02, "layer_magnetic_order": "ferromagnetic", "layer_net_moment_μB_per_formula_unit": 0.24, "layer_thickness_between_outermost_nuclei_Å": 4.14, "layer_strain_when_freed_percent": 0.6, "layer_spacing_in_the_crystal_Å": 8.19, "shortest_contact_between_layers_Å": 4.74}, "ground_state": {"method": "r²SCAN+rVV10", "program": "dft", "energy_above_hull_meV_per_atom": 83, "magnetic_order": "ferromagnetic", "kind_of_order_is_decided_in_this_method": false}, "notes_on_the_results": {"notes": ["Those differ slightly, which adds to the error of any difference between the runs, and can by itself fail a check.", "The shortest contact between the crystal's layers is Ba–Sr, which may be partly a chemical bond, unlike those in the van der Waals crystals of our tests.", "The remaining notes are on the crystal's structure and ground state.", "The magnetic order is undecided, since no order with opposed spins was tried. DFT often gives a metal weak moments that the real one lacks, so this one's may not be real."]}, "run_times": {"this_property": ["r²SCAN+rVV10 single point, 4 runs (4 atoms, 1,152 k-points, spin-polarised): 40 s to 3.1 min each on 16 vCPUs, summing to 6.1 min.", "r²SCAN+rVV10 single point (4 atoms, 144 k-points, spin-polarised, cell with vacuum): 1.9 min on 4 vCPUs (Intel Xeon).", "r²SCAN+rVV10 single point (4 atoms, 144 k-points, spin-polarised, cell with vacuum): 90 s on 16 vCPUs (Intel Xeon).", "r²SCAN+rVV10 relaxation in a fixed cell, 4 runs (4 atoms, 144 k-points, spin-polarised, cell with vacuum): from 2.0 min (3 steps) to 3.6 min (5 steps) on 16 vCPUs, summing to 10 min.", "r²SCAN+rVV10 relaxation in a fixed cell, 2 runs (4 atoms, 144 k-points, cell with vacuum, 3 steps): 55 s to 1.7 min each on 4 vCPUs (Intel Xeon).", "r²SCAN+rVV10 single point with band energies (4 atoms, 144 k-points, bands at 111 k-points, spin-polarised, cell with vacuum): 77 s on 16 vCPUs (Intel Xeon).", "Together these used 5.4 vCPU-hours."]}}